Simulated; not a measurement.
{"subject": "Segregation of O to the coincidence interface of Mo(110) with N-terminated TiN(111)", "series": ["Guests at the coincidence interface of Mo(110) with N-terminated TiN(111), in which the guest changes", "O at the interfaces of Mo (bcc), in which the other material or the faces that meet changes"], "method": "Plane-wave PAW r²SCAN, at a cutoff of 540 eV, with no spin–orbit coupling, zero-point energy or entropy. The periodic cell has 174 sites and one guest for every 0.98 nm² of the interface, 7.7 Å from its images. Its size is fixed, and its second interface, whose atoms are held, is 12.5 Å away across the Mo. The learned potential PET-MAD proposed forms at the interface from 102 starts. r²SCAN relaxed 8 of those forms, mostly the likeliest to be lowest. The perfect crystal, in a cell of 128 sites, was searched likewise. The starts had the guest both on sites and in holes, and an atom that it replaces goes to the perfect crystal. A guest beside a vacancy wasn't tried, and a large one may lie lower there. Nor was it tried on the sites of the TiN or inside that, where it may lie lower. Relaxations ran to 0.015 eV/Å, looser than the program's default, on 4 k-points with a Gaussian smearing of 0.25 eV. Each energy is a single point on 27 k-points, at a smearing of 0.15 eV, with a search for lower electronic states, extrapolated to no smearing. In those the program solves a few k-points and interpolates to the rest, which isn't its default, and the search's trials take a coarser mesh. The other cells' meshes are about as dense. The other methods are such single points on r²SCAN's lowest structures, scaled to their own volume of Mo: PBEsol (510 eV, lengths × 0.9932) and RPBE (510 eV, lengths × 1.008). Neighbours are an element's atoms up to 1.25 times as far as its nearest. A segregation energy is a form's energy less that of the guest's lowest form in the perfect crystal, so a negative one means that the interface binds it. Whether the guest would dissolve or precipitate isn't tested.", "known_errors": "In our tests on 6 cases at interfaces, twice the area moved the lowest segregation energy by 0.04 eV on average (8% of the mean size, and at most 0.11 eV), and the change in the work of separation by 0.07 eV on average (8% of the mean size, and at most 0.18 eV). Harder searches on other potentials found a form over 0.05 eV lower, in the bulk or at the interface, in none of 20 random cases, and on the faces in 4 of 20. None of those tests had a compound wire or SiO2. ", "lab_check": "Too few measurements could be compared to pass or fail our segregation energies at interfaces. Against the only one, a loosely measured enthalpy at Al's interface with Al₂O₃, r²SCAN bound the guest too weakly, by 57% of the measured size.", "clean_interface": {"method": "r²SCAN", "surface_cells_of_wire_and_partner": [14, 13], "angle_between_their_shortest_lattice_vectors_deg": 0.8, "wire_strain_percent": 0, "partner_principal_strains_percent": [0.2, -2.7], "wire_thickness_A": 12.5, "partner_thickness_A": 8.9, "wire_atoms_in_a_full_layer": 14, "wire_atoms_added_at_the_interface": -1, "wires_outer_layers": [{"atoms": 13, "spacing_from_the_partners_first_layer_A": 1.27}], "pairs_across_the_interface": {"Mo-N": {"shortest_A": 2.07, "within_2.7_A": {"pairs_per_nm2": 39.7, "mean_A": 2.13}}, "Mo-Ti": {"shortest_A": 2.92, "within_3.77_A": {"pairs_per_nm2": 39.7, "mean_A": 3.05}}}, "work_of_separation_J_m2": 5.24, "parted_face": "The faces keep the interface's own arrangement or number of atoms, so they aren't both perfect.", "work_of_adhesion_against_a_perfect_face_J_m2": 4.75, "work_of_parting_one_layer_within_the_wire_J_m2": 5.84, "found_by": "learned potentials' searches over translations and the number of the wire's atoms, with the lowest forms relaxed in r²SCAN. The orientation and termination were chosen, and the interface was kept sharp."}, "in_the_perfect_crystal": [{"form": "interstitial", "r²SCAN": {"nearest_site_of_the_clean_cell_A": 1.61, "guest_to_neighbours_A": {"Mo": [1.93, 1.93, 2.07, 2.07]}, "guest_Voronoi_volume_A3": 9.9, "largest_move_of_the_host_A": 0.32, "guest_Bader_charge_e": -1.27}}, {"form": "in place of Mo", "r²SCAN": {"site_without_the_guest": {"neighbours": "14 Mo at a mean 2.91 Å", "Voronoi_volume_A3": 15.6}, "guest_off_that_site_A": 1.3, "guest_to_neighbours_A": {"Mo": [2.03, 2.18, 2.18, 2.19, 2.19]}, "guest_Voronoi_volume_A3": 13.4, "largest_move_of_the_host_A": 0.18, "guest_Bader_charge_e": -1.2, "above_the_lowest_eV": 0.32}}], "at_the_interface": [{"form": "interstitial, 1.5 Å from the plane", "such_places_per_nm2": 1.02, "r²SCAN": {"nearest_site_of_the_clean_cell_A": 1.85, "guest_to_neighbours_A": {"Mo": [2.04, 2.08, 2.09, 2.09, 2.19], "N": [2.72, 2.73, 2.73]}, "guest_Voronoi_volume_A3": 10.0, "largest_move_of_the_host_A": 0.23, "guest_Bader_charge_e": -1.26, "segregation_energy_eV": -2.16}}, {"form": "interstitial, 1.5 Å from the plane", "such_places_per_nm2": 1.02, "r²SCAN": {"nearest_site_of_the_clean_cell_A": 1.89, "guest_to_neighbours_A": {"Mo": [2.06, 2.07, 2.1, 2.12, 2.15, 2.56], "N": [2.72, 2.74, 2.75]}, "guest_Voronoi_volume_A3": 9.9, "largest_move_of_the_host_A": 0.23, "guest_Bader_charge_e": -1.26, "segregation_energy_eV": -2.12}}, {"form": "interstitial, 1.5 Å from the plane", "such_places_per_nm2": 1.02, "r²SCAN": {"nearest_site_of_the_clean_cell_A": 1.83, "guest_to_neighbours_A": {"Mo": [2.02, 2.06, 2.06, 2.12, 2.23], "N": [2.71, 2.73, 2.75]}, "guest_Voronoi_volume_A3": 10.1, "largest_move_of_the_host_A": 0.25, "guest_Bader_charge_e": -1.25, "segregation_energy_eV": -2.1}}, {"form": "interstitial, 1.6 Å from the plane", "such_places_per_nm2": 1.02, "r²SCAN": {"nearest_site_of_the_clean_cell_A": 1.85, "guest_to_neighbours_A": {"Mo": [2.05, 2.11, 2.11, 2.12, 2.17, 2.43], "N": [2.74, 2.75, 2.79]}, "guest_Voronoi_volume_A3": 9.8, "largest_move_of_the_host_A": 0.27, "guest_Bader_charge_e": -1.27, "segregation_energy_eV": -2.01}}, {"form": "interstitial, 1.5 Å from the plane", "such_places_per_nm2": 1.02, "r²SCAN": {"nearest_site_of_the_clean_cell_A": 1.83, "guest_to_neighbours_A": {"Mo": [2.01, 2.03, 2.05, 2.15, 2.28], "N": [2.68, 2.74, 2.76]}, "guest_Voronoi_volume_A3": 10.2, "largest_move_of_the_host_A": 0.28, "guest_Bader_charge_e": -1.25, "segregation_energy_eV": -1.96}}, {"form": "interstitial, 1.6 Å from the plane", "such_places_per_nm2": 1.02, "r²SCAN": {"nearest_site_of_the_clean_cell_A": 1.78, "guest_to_neighbours_A": {"Mo": [2.04, 2.09, 2.1, 2.18, 2.27, 2.28], "N": [2.73, 2.76, 2.83]}, "guest_Voronoi_volume_A3": 9.8, "largest_move_of_the_host_A": 0.3, "guest_Bader_charge_e": -1.28, "segregation_energy_eV": -1.84}}], "lowest_form": {"segregation_energy_eV": {"r²SCAN": -2.16, "PBEsol": -1.92, "RPBE": -1.85}, "agreement": "The methods agree on the sign. In r²SCAN, PBEsol and RPBE the interface binds the guest. They span 0.31 eV, or 14% of the largest."}, "cohesion": {"method": "The cell is parted between its two materials by 13 Å of vacuum, with a dipole correction, and relaxed. The change in the work of separation is the guest's energy on the faces less that in its lowest form at the interface (Rice and Wang's measure), so a positive one strengthens it and a negative one embrittles it. This is ideal brittle parting, with no plasticity, and it matters only as far as the guest gathers there. r²SCAN relaxed 10 forms on the faces, all but one from the potential. Places that would also send a loosely bound Mo atom of the face to the perfect crystal aren't counted. The two materials stay joined at the cell's second interface.", "lab_check": "This sort missed its lab check, of the sign of a guest's effect on adhesion. With the guest in the lowest form that counted on either face, r²SCAN (in some cases r²SCAN+rVV10) had the right sign in 12 of 13 cases where it lowers a measured adhesion, and in 6 of 11 where it raises one (3 of 11 before we found values on oxides' faces unsound, and stopped counting them). With the guest kept on the wire's face those were 9 of 13 and 9 of 11. Most of the measurements are loose, and a bare face can be far more reactive than a real one.", "doubts": ["Some of these results are doubtful; see the notes after them."], "with_the_guest_on_the_face_of_the_wire": {"form": "added, 1.0 Å beyond the outermost plane of the face of Mo", "r²SCAN": {"guest_to_neighbours_A": {"Mo": [2.0, 2.01, 2.09]}, "largest_move_of_the_host_A": 0.11, "guest_Bader_charge_e": -1.14, "change_in_work_function_eV": 0.03, "segregation_energy_eV": -4.5}, "change_in_work_of_separation_eV_per_guest": {"r²SCAN": -2.34, "PBEsol": -2.5, "RPBE": -2.59}, "at_this_coverage": {"r²SCAN": {"J_m2": -0.38, "percent_of_the_clean_work": -7.3}}, "agreement": "The methods agree on the sign. In r²SCAN, PBEsol and RPBE it lowers the work of separation of the interface. They span 0.25 eV, or 10% of the largest."}, "with_the_guest_on_the_face_of_the_other_material": {"form": "added, on an atom of Ti that has come out through the N layer of the face of TiN", "r²SCAN": {"guest_to_neighbours_A": {"Ti": [1.61]}, "largest_move_of_the_host_A": 1.83, "guest_Bader_charge_e": -0.86, "change_in_work_function_eV": 0.84, "segregation_energy_eV": -0.41}, "change_in_work_of_separation_eV_per_guest": {"r²SCAN": 1.75, "PBEsol": 2.1, "RPBE": 0.82}, "at_this_coverage": {"r²SCAN": {"J_m2": 0.29, "percent_of_the_clean_work": 5.4}}, "agreement": "The methods agree on the sign. In r²SCAN, PBEsol and RPBE it raises the work of this parting, which isn't the easiest. They span 1.28 eV, or 61% of the largest."}, "notes_on_the_results": {"doubts": ["So its faces are metastable, and the value of a guest that disturbs them is unsure by up to about 1.4 eV."]}}, "structure": {"about": "The lowest form at the interface, relaxed in r²SCAN, in Å, from the guest outwards. The interface is normal to z.", "cell": [[7.276, 2.573, 0.0], [-1.819, 12.863, 0.0], [-0.276, -3.55, 21.373]], "atoms": "O 0.00 0.00 0.00; Mo -0.04 1.85 0.86; Mo -1.59 -1.04 0.84; Mo 1.43 0.54 -1.42; Mo -1.41 0.55 -1.45; Mo 1.68 -1.03 0.95; Mo -0.48 -2.14 -1.51; N -1.46 0.80 2.16; N 0.06 -1.71 2.13; N 1.43 0.84 2.17; Mo 2.24 -2.10 -1.43; Ti 0.04 -0.04 3.40; Mo 2.88 1.64 0.91; Mo 0.41 3.10 -1.44; Mo -2.95 1.62 0.87; Mo 0.26 -3.49 0.91; Mo 0.40 -0.78 -3.66; Mo -3.17 -2.03 -1.46; N -2.91 -1.76 2.20; N 0.00 3.42 2.21; Mo -2.34 3.04 -1.40; Mo -0.50 1.78 -3.67; N 3.12 -1.77 2.17; Mo -2.33 -0.78 -3.67; Ti -1.32 -2.59 3.43; Ti -2.87 -0.02 3.47; Ti -1.46 2.51 3.45; Mo -2.70 -3.51 0.89; Ti 1.48 2.51 3.46; Mo 1.48 4.22 0.87; Ti 2.99 -0.01 3.43; Mo -1.43 4.24 0.86; Ti 1.61 -2.58 3.41; Mo 3.17 3.08 -1.42; Mo 2.23 1.79 -3.68; Mo 3.12 -0.77 -3.68; Mo 3.25 -3.55 0.88; Mo 0.33 -4.68 -1.47; N -1.39 -0.89 4.64; N -2.90 3.36 2.17; N 0.02 1.67 4.65; N 1.56 -0.88 4.61; N -1.23 -4.29 2.15; N 2.91 3.37 2.19; N 1.74 -4.29 2.14; Mo 1.31 -3.37 -3.69; Mo -1.43 -3.35 -3.68; Mo -3.25 1.78 -3.67; Mo -2.39 -4.69 -1.47; N -2.91 1.67 4.66; N 0.18 -3.46 4.58; N 2.95 1.68 4.66; Mo 3.04 -4.71 -1.46; Mo -0.59 5.61 -1.40; Mo 1.30 4.35 -3.66; Mo -1.44 4.34 -3.65; Mo -4.28 4.23 0.84; Mo 1.32 0.50 -5.92; Mo -1.40 0.50 -5.91; Ti 0.11 -1.76 5.84; Ti -0.03 5.08 3.42; Ti 1.50 0.80 5.90; Ti -1.43 0.81 5.93; Ti 0.26 -5.17 3.36; Mo 2.18 5.60 -1.40; Mo -1.03 -6.03 0.87; Mo -0.53 -2.07 -5.90; Mo 1.90 -6.02 0.87; N -2.77 -3.46 4.61; Mo 4.02 -3.36 -3.67; N -1.49 4.24 4.62; N 1.44 4.24 4.64; N 1.48 5.96 2.15; N 3.14 -3.46 4.57; Mo 2.19 -2.06 -5.90; Mo 0.41 3.06 -5.88; Mo -3.33 5.60 -1.42; Ti -2.71 -5.14 3.38; Ti -2.84 -1.77 5.87; Ti -2.95 5.10 3.38; Ti 2.90 5.10 3.43; Ti 3.06 -1.77 5.82; Ti -0.01 3.39 5.91; Ti 3.21 -5.16 3.37; Mo -0.54 -5.95 -3.66; Mo -2.33 3.06 -5.86; Mo -4.17 4.34 -3.66; Mo -3.24 -2.07 -5.92; N 0.06 -0.05 7.14; N 0.39 -6.90 2.14; Mo 3.15 3.07 -5.89; Ti -1.25 -4.32 5.82; Ti -2.94 3.37 5.88; Ti 2.91 3.38 5.93; Ti 1.68 -4.32 5.81; Mo 0.37 -4.64 -5.87; N -2.55 -6.89 2.12; N -1.20 -6.03 4.56; N -4.42 4.24 4.60; N -1.33 -2.62 7.07; N 1.61 -2.61 7.05; N 2.99 -0.04 7.12; N -2.88 -0.05 7.18; N 1.47 2.52 7.17; N -1.47 2.52 7.17; N 1.75 -6.04 4.57; Mo 0.37 6.91 -3.66; Mo -2.37 -4.64 -5.88; Mo 3.10 -4.65 -5.87; Mo -0.52 5.64 -5.84; Mo 0.40 -0.78 -8.20; Mo -0.52 1.82 -8.15; Mo 2.21 5.63 -5.85; Ti 1.39 5.96 5.86; Ti -1.38 -0.92 8.34; Ti 1.57 -0.93 8.32; Ti 0.02 1.68 8.39; Mo -2.35 -0.76 -8.20; Mo 2.21 1.81 -8.16; N 0.23 -5.17 7.02; N -0.06 5.11 7.09; N -4.40 2.53 7.14; Mo -3.26 5.64 -5.85; Mo 3.14 -0.81 -8.16; Mo 1.31 -3.38 -8.12; Mo -1.42 -3.37 -8.13; Mo -3.23 1.80 -8.15; Ti 0.18 -3.48 8.28; Ti 0.28 -6.91 5.84; Ti 2.95 1.70 8.41; Ti -2.94 1.68 8.44; N -2.71 -5.18 7.02; Mo 1.30 4.35 -8.07; Mo -1.42 4.34 -8.06; N 3.16 -5.17 7.02; Ti -2.77 -3.49 8.28; Ti -2.64 -6.91 5.83; Ti -1.55 4.28 8.28; Ti 1.40 4.27 8.33; Ti 3.12 -3.45 8.25; Mo 4.02 -3.36 -8.09; N -1.29 0.68 9.64; N 1.58 0.64 9.61; N 0.06 -1.93 9.57; N 3.04 -1.87 9.46; N -2.84 -1.90 9.56; Ti -1.24 -6.00 8.22; Ti 1.69 -5.99 8.21; N -0.20 3.57 9.67; Mo 1.34 0.45 -10.31; N -1.31 -4.38 9.41; N 1.66 -4.32 9.42; N -1.18 -7.75 7.05; Mo -1.28 0.61 -10.47; Mo -0.59 -2.14 -10.35; Mo 0.39 6.94 -8.05; N -3.07 3.57 9.63; N 2.80 3.48 9.77; Mo 2.12 -2.22 -10.42; Mo -2.33 6.95 -8.02; Mo 0.45 3.16 -10.44; Mo 4.01 0.45 -10.29; Mo 3.13 6.92 -8.04; Mo -2.44 3.23 -10.46; Mo 0.43 -4.74 -10.37; Mo 3.28 3.16 -10.49; Mo -2.39 -4.75 -10.41; Mo -0.53 5.63 -10.25; N 0.30 -6.75 9.58; Mo 2.12 5.55 -10.23; N -2.66 -6.82 9.47; Mo -3.16 5.74 -10.16; N 3.17 -6.75 9.58; Ti -2.65 -8.56 8.24; Mo 1.44 8.11 -10.34"}, "run_times": ["relaxations with the learned potential PET-MAD, which propose the guest's sites, 4 runs (128 to 174 atoms): 157 to 470 s each on 16 vCPUs (AMD EPYC, Intel Xeon).", "r²SCAN relaxation, 14 runs (128 to 175 atoms): 162 to 948 s each on 8 vCPUs (AMD EPYC, Intel Xeon).", "r²SCAN single point, with a search for lower electronic states, in the DFT code, 7 runs (128 to 175 atoms): 34 to 151 s each on one H200.", "PBEsol stresses of the perfect crystal, for its lattice, in the DFT code (1 atoms): 5 s on 16 vCPUs (AMD EPYC).", "PBEsol single point, with a search for lower electronic states, in the DFT code, 8 runs (128 to 175 atoms): 29 to 40 s each on one H200.", "RPBE stresses of the perfect crystal, for its lattice, in the DFT code (1 atoms): 4 s on 16 vCPUs (AMD EPYC).", "RPBE single point, with a search for lower electronic states, in the DFT code, 8 runs (128 to 175 atoms): 19 to 41 s each on one H200.", "r²SCAN single point, with a search for lower electronic states, in the DFT code, 7 runs (174 to 175 atoms): 903 to 1,519 s each on 16 vCPUs (AMD EPYC, Intel Xeon).", "r²SCAN relaxation (174 atoms): 787 s on 16 vCPUs (AMD EPYC).", "r²SCAN relaxation, 5 runs (173 to 175 atoms): 24 to 42 s each on one H100.", "r²SCAN relaxation, 10 runs (174 to 175 atoms): 17 to 43 s each on one H200.", "r²SCAN single point, with a search for lower electronic states, in the DFT code (175 atoms): 121 s on one H100.", "PBEsol single point, with a search for lower electronic states, in the DFT code (175 atoms): 50 s on one H100.", "RPBE single point, with a search for lower electronic states, in the DFT code (175 atoms): 47 s on one H100."]}